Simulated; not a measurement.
{"formula": "PtZn2In", "space_group": "P6_3/mmc", "property": "electric field gradients and quadrupole couplings", "method": {"name": "r²SCAN", "program": "dft", "known_error": "These runs use's own PAW data, which differ from the ground state's."}, "notes": ["The gradients are for atoms at rest. Vzz is the tensor's principal value of largest size. A coupling is the size of eQVzz/h, for the isotope's tabulated quadrupole moment Q (Stone, IAEA, INDC(NDS)-0833, 2021).", "Spin–orbit coupling is left out, which can move the gradients at and beside Pt and In. In our tests it moved some heavy elements' by next to nothing, and Bi's in Bi₂Se₃ by over half.", "We haven't compared a gradient at Pt with measurement, so the known error doesn't cover it."], "caution": "Some of these results are doubtful; see the notes after them.", "values": {"sites": {"Pt": {"Vzz_1e21_V_per_m2": -12.5, "asymmetry": 0.0, "Vzz_axis": "along c (towards a neighbouring Zn)"}, "Zn": {"Vzz_1e21_V_per_m2": -5.18, "asymmetry": 0.0, "isotope": "67Zn", "quadrupole_coupling_size_MHz": 15.3, "highest_NQR_line_MHz": 4.58}, "In": {"Vzz_1e21_V_per_m2": 31.1, "asymmetry": 0.0, "isotope": "115In", "quadrupole_coupling_size_MHz": 580, "highest_NQR_line_MHz": 96.6}}}, "structure": {"cell": {"a": 4.524, "c": 7.87}, "sites": [["Pt", "2c", "1/3", "2/3", 0.25], ["Zn", "4f", "1/3", "2/3", 0.5761], ["In", "2b", 0, 0, 0.25]], "relaxed_in": "r²SCAN", "starting_structure": "a calculated one from the Alexandria database"}, "ground_state": {"method": "r²SCAN", "program": "dft", "energy_above_hull_meV_per_atom": 127, "magnetic_order": "none"}, "notes_on_the_results": {"notes": ["By Löwdin's projections in the DFT code, Pt's d orbitals hold 9.24 electrons, and dxy + dx²−y² − (dxz + dyz)/2 − dz² is −0.04, with z along the axis of Vzz. These counts move charge from anions to cations, so they compare only between sites with like neighbours, and to about 0.03 electron. A positive imbalance makes Vzz more positive, but uneven p orbitals, which aren't counted, often outweigh it.", "The gradient at Pt is what is left of large parts that cancel.", "At Zn and In, a coarser mesh of k-points may change the gradient by up to a quarter, or by 0.04 × 10²¹ V/m² where it is small."]}, "run_times": {"this_property": ["r²SCAN single point with electric field gradients (8 atoms, 3,564 k-points): 25 s on 4 vCPUs (Intel Xeon).", "r²SCAN single point with electric field gradients on a coarser k-mesh as a check (8 atoms, 1,568 k-points): 36 s on 4 vCPUs (Intel Xeon).", "r²SCAN single point (8 atoms, 847 k-points): 26 s on 4 vCPUs (Intel Xeon).", "Together these used 5.8 vCPU-minutes."]}}